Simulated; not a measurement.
{"formula": "Cu3ZnCr4O12", "space_group": "Im-3", "property": "magnetic ground state among collinear orders", "method": {"name": "r²SCAN+U (U = 3 eV on Cu and 1 eV on Cr)", "program": "dft", "known_error": "On oxides and halides with a U in our tests, it told rightly whether a magnet has a net moment or is an antiferromagnet in 158 of 184, missed measured ordered moments by 0.3 μB on average, and gave an order to 10 of 11 that really have none. Its competing phases and elements may have used any of our builds. Put on one zero, their energies agreed within 0.13 meV per atom in nine of ten, but about one magnetic run in fifty ended in another state."}, "notes": ["The moments are spins alone, and a site's is that within a sphere whose radius is about 0.4 of its atom's shortest bond."], "caution": "Some of these results are doubtful; see the notes after them.", "structure": {"cell": {"a": 7.202}, "sites": [["Cu", "6b", 0, 0.5, 0.5], ["Zn", "2a", 0, 0, 0], ["Cr", "8c", 0.25, 0.25, 0.25], ["O", "24g", 0, 0.1732, 0.3068]], "relaxed_in": "r²SCAN+U (U = 3 eV on Cu and 1 eV on Cr)", "starting_structure": "a calculated one from the Alexandria database"}, "values": {"magnetic_order": "antiferromagnetic", "kind_of_order_is_decided_in_this_method": true, "net_moment_μB_per_formula_unit": 0.0, "site_moments_μB": {"Cr": [2.07, -2.07]}, "list_of_orders": [{"order": "the ground state's order (spins opposed in all of the Cr–Cr pairs at 3.61 Å and none at 5.11 Å)", "energy_meV_per_magnetic_atom": -55}, {"order": "spins opposed in 2/3 of the Cr–Cr pairs at 3.61 Å and 2/3 at 5.11 Å", "energy_meV_per_magnetic_atom": -41}, {"order": "spins opposed in 1/3 of the Cr–Cr pairs at 3.61 Å and 2/3 at 5.11 Å", "energy_meV_per_magnetic_atom": -31}, {"order": "spins opposed in half of the Cr–Cr pairs at 3.61 Å and half at 5.11 Å", "energy_meV_per_magnetic_atom": -28}, {"order": "parallel spins", "energy_meV_per_magnetic_atom": 0}]}, "ground_state": {"method": "r²SCAN+U", "program": "dft", "energy_above_hull_meV_per_atom": 128}, "notes_on_the_results": {"notes": ["By their coarse meshes of k-points, the list's energies can be several meV off.", "Spins are opposed in all of the Cr–Cr pairs at 3.60 Å and in none at 5.09 Å. The spins form alternating (111) layers, 2.1 Å apart.", "This is the lowest state found from 15 collinear starts. The list's distances and energies, per Cr, are from rougher runs with fewer k-points, on the structure relaxed from parallel spins. With the two compared states relaxed and with the full k-points, this state lies 59 meV per Cr below parallel spins. The list leaves out further states, from −14.9 up.", "The electrons with a U may settle in several states, and this is the lowest that a search found in this cell.", "The ground state's Fermi level lies about 0.2 eV below a gap of about 0.5 eV, with 2 holes between them for every 40 atoms.", "The crystal comes out as a metal with its U, which suits insulators: a U favours moments, and an order of charges or orbitals that would open a gap can be missed."]}}